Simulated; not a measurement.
{"series": "Adatoms on Rh(111) with a quarter monolayer of I", "what_changes": "the adatom", "about": "These values are gathered from the members' own records, and the series may have further members that aren't given here. A pair of members is compared in the methods that have both. The methods disagree on it if two put it in opposite orders, each by more than any stated margin, and it's otherwise too close to tell if one is within that margin. Signs are counted likewise. A percentage is null where the mean size is within the margin. Agreement between methods doesn't show that they're right.", "quantities": [{"quantity": "adsorption energy, in eV", "methods_and_checks": ["Plane-wave PAW in the DFT code. Sites and paths were searched on a learned potential that was corrected to each member's first method, and were converged in every semilocal one, while any hybrid's values are single points. An adsorption energy is from the clean slab and the free atom, and is negative where the atom binds. Against 26 measured adsorption energies of metal atoms, nearly all on metals, r²SCAN+rVV10's median error is 26% (0.53 eV; always guessing the measured median gives 15%), and it binds too strongly in 21. That misses our mark of 10%."], "members": [{"member": "Co", "note": "Its own record lists a doubt, and the adatom is only metastable on the surface.", "PBEsol": -4.426, "r²SCAN+rVV10": -3.764, "RPBE": -3.06}, {"member": "Cu", "note": "Its own record lists a doubt.", "PBEsol": -3.403, "r²SCAN+rVV10": -3.325, "RPBE": -2.257}, {"member": "Mo", "note": "Its own record lists a doubt, and the adatom is only metastable on the surface. In PBEsol its slab has a lower, reconstructed top layer, from which any adsorption energy counts.", "PBEsol": -5.487, "r²SCAN+rVV10": -4.422, "RPBE": -4.348}, {"member": "Ru", "note": "Its own record lists a doubt, and the adatom is only metastable on the surface.", "PBEsol": -5.547, "r²SCAN+rVV10": -4.595, "RPBE": -3.994}, {"member": "Rh", "note": "Its own record lists a doubt.", "PBEsol": -5.453, "r²SCAN+rVV10": -4.517, "RPBE": -3.887}, {"member": "W", "note": "Its own record lists a doubt, and the adatom is only metastable on the surface. A rearranged structure has an adsorption energy of -7.31 eV in PBEsol. In PBEsol its slab has a lower, reconstructed top layer, from which any adsorption energy counts.", "PBEsol": -6.986, "r²SCAN+rVV10": -6.245, "RPBE": -5.929}], "agreement": {"margin": 0.02, "all methods": {"on_each_member's_sign": {"agree": 6, "disagree": 0}, "on_each_pair's_order": {"agree": 13, "disagree": 2}}, "r²SCAN+rVV10 against PBEsol": {"on_each_member's_sign": {"agree": 6, "disagree": 0}, "on_each_pair's_order": {"agree": 14, "disagree": 1}, "mean_difference": 0.739, "mean_absolute_difference_as_percent_of_the_mean_size": 14.2, "mean_absolute_difference_in_changes_between_members_as_percent_of_their_mean_size": 28.2}, "RPBE against PBEsol": {"on_each_member's_sign": {"agree": 6, "disagree": 0}, "on_each_pair's_order": {"agree": 14, "disagree": 1}, "mean_difference": 1.3, "mean_absolute_difference_as_percent_of_the_mean_size": 25.0, "mean_absolute_difference_in_changes_between_members_as_percent_of_their_mean_size": 18.8}}}, {"quantity": "barrier for hopping, in the easiest direction, in eV", "methods_and_checks": ["Plane-wave PAW in the DFT code. Sites and paths were searched on a learned potential that was corrected to each member's first method, and were converged in every semilocal one, while any hybrid's values are single points. A barrier for hopping is the highest saddle on the lowest route that was found from the adatom's lowest site to a copy of it, less that site's energy. On flat faces, mostly of metals, r²SCAN+rVV10's barriers have a median error of 26% against 87 measurements, which misses our mark of 20%. No strained, capped, alloyed or partly covered metal was among them."], "members": [{"member": "Cu", "note": "Its own record lists a doubt.", "PBEsol": 0.238, "r²SCAN+rVV10": 0.133}, {"member": "Ru", "note": "Its own record lists a doubt, and the adatom is only metastable on the surface.", "PBEsol": 0.217, "r²SCAN+rVV10": 0.315, "RPBE": 0.382}, {"member": "Rh", "note": "Its own record lists a doubt.", "PBEsol": 0.242, "r²SCAN+rVV10": 0.363, "RPBE": 0.365}], "agreement": {"margin": 0.02, "all methods": {"on_each_member's_sign": {"agree": 3, "disagree": 0}, "on_each_pair's_order": {"agree": 0, "disagree": 1, "too_close_to_tell": 2}}, "r²SCAN+rVV10 against PBEsol": {"on_each_member's_sign": {"agree": 3, "disagree": 0}, "on_each_pair's_order": {"agree": 1, "disagree": 1, "too_close_to_tell": 1}, "mean_difference": 0.038, "mean_absolute_difference_as_percent_of_the_mean_size": 46.5, "mean_absolute_difference_in_changes_between_members_as_percent_of_their_mean_size": null}, "RPBE against PBEsol": {"on_each_member's_sign": {"agree": 2, "disagree": 0}, "on_each_pair's_order": {"agree": 0, "disagree": 0, "too_close_to_tell": 1}, "mean_difference": 0.144, "mean_absolute_difference_as_percent_of_the_mean_size": 62.7, "mean_absolute_difference_in_changes_between_members_as_percent_of_their_mean_size": 168.0}}}]}